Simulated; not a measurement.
{"formula": "CeRu2Si2", "space_group": "I4/mmm", "property": "relaxed structure and ground state", "method": {"name": "rVV10", "program": "VASP 6.6.1", "in_general": "The crystal is relaxed with density functional theory in VASP, a plane-wave PAW code, using rVV10, a nonlocal van der Waals functional, with spin. DFT starts from a learned potential's guess (PET-MAD or PET-OMat) where that lies near the starting structure, and from the starting structure too where the guess goes far. A few collinear magnetic orders are tried wherever a moment survives, and the relaxation keeps the starting symmetry unless such an order lowers it. All this is at 0 K, for perfectly ordered crystals, without zero-point energy, spin–orbit coupling or a Hubbard U. VASP gives the energies, forces and stresses, and our own optimiser moves the atoms and the cell, with the stress corrected for the finite cutoff."}, "notes": ["Ce's 4f electrons are in the valence. Functionals often place such levels poorly, and we haven't tested rVV10 on them."], "values": {"volume_Å3_per_atom": 17.47, "density_g_per_cm3": 7.58, "formation_energy_eV_per_atom": -0.786, "band_gap_eV": 0.0, "magnetic_order": "none"}, "structure": {"cell": {"a": 4.231, "c": 9.755}, "sites": [["Ce", "2a", 0, 0, 0], ["Ru", "4d", 0, 0.5, 0.25], ["Si", "4e", 0, 0, 0.3685]], "relaxed_in": "rVV10", "starting_structure": "a measured one from the Crystallography Open Database", "before_relaxation": {"space_group": "I4/mmm", "cell": {"a": 4.185, "c": 9.794}, "sites": [["Ce", "2a", 0, 0, 0], ["Ru", "4d", 0, 0.5, 0.25], ["Si", "4e", 0, 0, 0.3684]]}}, "measured": ["Measured at an unlisted temperature: a = 4.185 Å and c = 9.794 Å (Lejay et al., Journal of Crystal Growth 130, 238, 1993; COD 1527725). The relaxed volume is 1.8% larger. In the measured cell, the relaxed fractional coordinates put every atom within 0.01 Å of its measured place."], "notes_on_the_results": {"notes": ["Relaxed CeRu₂Si₂: space group I4/mmm, 5 atoms in the primitive cell, 17.47 Å³ per atom, 7.58 g/cm³", "Neighbours: Ce has 8 Ru at 3.23 Å and 8 Si at 3.26 Å [2 more Si at 3.60 Å]. Ru has 4 Si at 2.41 Å, 4 Ru at 2.99 Å and 4 Ce at 3.23 Å. Si has 4 Ru at 2.41 Å, 1 Si at 2.56 Å and 4 Ce at 3.26 Å [1 more Ce at 3.60 Å].", "Formation energy: −0.786 eV per atom, from fcc Ce (space group Fm-3m), hcp Ru (space group P6_3/mmc) and Si (space group Fd-3m).", "Magnetism: no moments. No lower state came from starting with parallel or opposed spins.", "Band gap (rVV10): none, so it is a metal. The density of states at the Fermi level, averaged over about 0.1 eV, is 1.23 per eV per atom."]}, "run_times": {"this_calculation": ["VASP, rVV10 single point, 9 runs: from 82 s (5 atoms, 256 k-points, light settings) to 5.2 min (5 atoms, 256 k-points, spin-polarised, light settings) on 16 vCPUs, summing to 29 min.", "The learned potential PET-OMat, finite-difference Hessian to precondition DFT's relaxation (5 atoms): 13 s on 4 vCPUs (AMD EPYC).", "VASP, rVV10 relaxation (5 atoms, 245 k-points, 4 steps): 2.6 min on 16 vCPUs (AMD EPYC).", "VASP, rVV10 single point with band energies (5 atoms, 512 k-points, bands at 128 k-points): 2.5 min on 16 vCPUs (AMD EPYC).", "Together these used 9.2 vCPU-hours."]}}